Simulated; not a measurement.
{"formula": "V6C5", "space_group": "P3_112", "property": "Raman spectrum", "method": {"name": "harmonic modes at Γ, from force constants by perturbation theory in r²SCAN", "program": "The DFT code, with our own scripts for the modes and their symmetries", "known_error": "In our tests on 8 metals, half of 23 measured Raman lines were met within 2.1%, but three were 13 to 15% off."}, "notes": ["The lines' areas aren't calculated.", "The k-points can move a metal's low modes far: in our tests a denser mesh raised one by half in one metal, and made a large imaginary one real in another."], "caution": "Some of these results are doubtful; see the notes after them.", "values": {"lines_allowed_by_symmetry": 46, "strongest_line_cm-1": null, "strongest_line_percent_of_area": null, "strongest_line_efficiency_1e-9_per_cm_per_sr": null, "total_efficiency_1e-9_per_cm_per_sr": null, "lines": [{"frequency_cm-1": 127, "symmetry": "A1", "kinetic_energy_and_motion": "V 87%"}, {"frequency_cm-1": 362, "symmetry": "A1", "kinetic_energy_and_motion": "V 99%"}, {"frequency_cm-1": 378, "symmetry": "A1", "kinetic_energy_and_motion": "V 99%"}, {"frequency_cm-1": 382, "symmetry": "A1", "kinetic_energy_and_motion": "V 99%"}, {"frequency_cm-1": 599, "symmetry": "A1", "kinetic_energy_and_motion": "C 94%; stretches V–C"}, {"frequency_cm-1": 617, "symmetry": "A1", "kinetic_energy_and_motion": "C 92%; stretches V–C"}, {"frequency_cm-1": 683, "symmetry": "A1", "kinetic_energy_and_motion": "C 95%; stretches V–C"}, {"frequency_cm-1": 697, "symmetry": "A1", "kinetic_energy_and_motion": "C 94%; stretches V–C"}, {"frequency_cm-1": 732, "symmetry": "A1", "kinetic_energy_and_motion": "C 96%; stretches V–C"}], "other_lines_cm-1": [128, 197, 223, 224, 237, 251, 269, 274, 278, 289, 292, 305, 305, 307, 311, 317, 338], "optical_modes_by_where_symmetry_allows_them": {"Raman": "14A1", "infrared": "18A2", "Raman and infrared": "32E"}}, "structure": {"cell": {"a": 5.083, "c": 14.3}, "sites": [["V", "6c", 0.1357, 0.2475, 0.4094], ["V", "6c", 0.1108, 0.5843, 0.251], ["V", "6c", 0.4718, 0.2223, 0.2518], ["C", "3a", 0.1078, 0.8922, "1/3"], ["C", "3a", 0.4439, 0.5561, "1/3"], ["C", "3a", 0.7798, 0.2202, "1/3"], ["C", "3b", 0.446, 0.554, "5/6"], ["C", "3b", 0.7797, 0.2203, "5/6"]], "relaxed_in": "r²SCAN", "starting_structure": "a measured one from the Crystallography Open Database"}, "ground_state": {"method": "r²SCAN", "program": "dft", "energy_above_hull_meV_per_atom": 0, "magnetic_order": "none"}, "notes_on_the_results": {"notes": ["Of the 46 lines, 9 are described in full, and 20 of the highest aren't listed at all.", "In r²SCAN the crystal has no gap, so any laser would be in resonance.", "A separate calculation of its harmonic spectrum, by frozen waves, found no imaginary mode at its own wavevectors.", "The remaining notes are on the crystal's structure and ground state.", "Learned potentials relaxed some other structures of this formula and put them higher, and DFT didn't calculate them, so one may still be lower."]}, "run_times": {"this_property": ["r²SCAN DFPT Γ-point phonons with their ground state (33 atoms, 324 k-points): 3.4 h on 16 vCPUs (AMD EPYC)."]}}